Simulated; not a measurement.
{"formula": "VGa2Al", "space_group": "I-4m2", "property": "Bader charges", "method": {"name": "r²SCAN, with Bader's analysis of the density", "program": "our DFT code", "known_error": "In our tests on over 100 crystals, our DFT code's and VASP's mean charges of an element differed by 0.01 e in the median, and by about 0.3 e at most, in perchlorates, where our DFT code's match a calculation with all the electrons."}, "notes": ["Sites are numbered by element in the order of the structure's list, and are given only where an element's atoms differ by 0.05 e or more.", "A Bader charge is not an oxidation state: in a salt it's usually smaller, and in an alloy it also counts how the atoms share the space.", "Our own script averages the atoms' charges, and gives any maximum of the density on a bond between two like atoms of a non-metal or metalloid to those atoms.", "Electrons between the atoms, as in an electride, count as an atom's unless the density has a maximum there."], "values": {"mean_charges_e": {"V": 0.59, "Ga": -0.79, "Al": 1.0}, "charges_of_unlike_sites_e": {"Ga1": -0.55, "Ga2": -1.04}, "mean_basin_volumes_Å3": {"V": 12.2, "Ga": 17.5, "Al": 10.1}}, "structure": {"cell": {"a": 3.7, "c": 8.375}, "sites": [["V", "2a", 0, 0, 0], ["Ga", "2b", 0, 0, 0.5], ["Ga", "2c", 0, 0.5, 0.25], ["Al", "2d", 0, 0.5, 0.75]], "relaxed_in": "r²SCAN", "starting_structure": "a calculated one from the Alexandria database"}, "ground_state": {"method": "r²SCAN", "program": "our DFT code", "energy_above_hull_meV_per_atom": 20, "magnetic_order": "none"}, "run_times": {"this_property": ["Our DFT code, r²SCAN single point with Bader charges (4 atoms, 3,888 k-points): 18 s on 4 vCPUs (AMD EPYC)."]}}